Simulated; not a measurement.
{"formula": "NiPt6Ga", "space_group": "P4/mmm", "property": "relaxed structure and formation energy", "method": {"name": "r²SCAN", "program": "our DFT code", "known_error": "On magnetic metals in our tests, it missed measured formation enthalpies by 0.08 eV per atom and volumes by 2% on average. Its competing phases and elements may have used any of our builds. Put on one zero, their energies agreed within 0.13 meV per atom in nine of ten, but about one magnetic run in fifty ended in another state."}, "notes": ["A learned potential took the relaxation's first steps, and DFT finished it. No distortion of lower symmetry was looked for, except any that an order of spins or orbitals brings, so the crystal may be unstable against one.", "The values with spin–orbit coupling rest on a further run, with no atom moved and the spins started along c. All the others leave it out. In our tests on six compounds, our DFT code and VASP differed by 0.01 eV per atom on average in the coupling's effect on the formation energy.", "The hull is built from a list of measured and predicted phases of these elements, in the same method. Most of those were relaxed by a learned potential and then loosely by DFT, which in a few left the potential's cell as it was.", "In our tests the cohesive energies of 22 transition metals missed by 0.4 eV per atom on average, and a compound carries its elements' errors in proportion.", "The states at the Fermi level are averaged over about 0.1 eV.", "A label such as Pt1 counts that element's sites, in the structure's order.", "The formation energy is relative to ferromagnetic fcc Ni, fcc Pt and α-Ga.", "Our list of phases has no other structure of this formula, so none was compared.", "r²SCAN can give a metal moments that are too large, or that the real one lacks, and can choose the wrong order."], "caution": "Some of these results are doubtful; see the notes after them.", "values": {"formation_energy_eV_per_atom": -0.251, "energy_above_hull_meV_per_atom": 39, "cohesive_energy_eV_per_atom": 5.45, "band_gap_eV": 0.0, "states_at_fermi_level_per_eV_per_atom": 0.93, "unenhanced_sommerfeld_coefficient_mJ_per_K2_per_mol_of_atoms": 2.19, "density_g_per_cm3": 18.37, "volume_Å3_per_atom": 14.68, "magnetic_order": "antiferromagnetic", "kind_of_order_is_decided_in_this_method": true, "net_moment_μB_per_formula_unit": 0.0, "formation_energy_with_spin_orbit_eV_per_atom": -0.229, "band_gap_with_spin_orbit_eV": 0.0, "states_at_fermi_level_with_spin_orbit_per_eV_per_atom": 1.01, "dimensions_of_bonding": 3, "is_polar": false, "nearest_neighbours_Å": {"Ni–Pt": 2.73, "Pt–Pt": 2.73, "Pt–Ga": 2.75}, "neighbours": {"Ni": "12 Pt (8 at 2.73 and 4 at 2.75 Å) [cuboctahedron]", "Pt1": "8 Pt at 2.73 Å and 4 Ni at 2.75 Å [cuboctahedron]", "Pt2": "4 Ga at 2.75 Å and 8 Pt at 2.76 Å [cuboctahedron]", "Pt3": "2 Ni at 2.73 Å, 8 Pt (2 at 2.73, 4 at 2.75 and 2 at 2.76 Å) and 2 Ga at 2.76 Å [cuboctahedron]", "Ga": "12 Pt (4 at 2.75 and 8 at 2.76 Å) [cuboctahedron]"}, "shortest_distances_of_other_pairs_Å": {"Ni–Ga": 3.88, "Ni–Ni": 3.89, "Ga–Ga": 3.89}, "lowest_mixture_of_other_formulas": [{"formula": "Pt3Ga", "space_group": "P4/mbm", "share_of_atoms": 0.5, "formation_energy_eV_per_atom": -0.48, "structure_is_from": "the Materials Project"}, {"formula": "Ni2Pt7", "space_group": "P-31m", "share_of_atoms": 0.375, "formation_energy_eV_per_atom": -0.093, "structure_is_from": "Alexandria"}, {"formula": "NiPt2", "space_group": "I4/mmm", "share_of_atoms": 0.125, "formation_energy_eV_per_atom": -0.125, "structure_is_from": "Alexandria"}], "energy_above_that_mixture_meV_per_atom": 39}, "structure": {"cell": {"a": 3.891, "c": 7.756}, "sites": [["Ni", "1a", 0, 0, 0], ["Pt", "1c", 0.5, 0.5, 0], ["Pt", "1d", 0.5, 0.5, 0.5], ["Pt", "4i", 0, 0.5, 0.2472], ["Ga", "1b", 0, 0, 0.5]], "relaxed_in": "r²SCAN", "before_relaxation": {"source": "a calculated one from the Alexandria database", "space_group": "P4/mmm", "cell": {"a": 3.913, "c": 7.845}, "sites": [["Ni", "1a", 0, 0, 0], ["Pt", "1c", 0.5, 0.5, 0], ["Pt", "1d", 0.5, 0.5, 0.5], ["Pt", "4i", 0, 0.5, 0.2471], ["Ga", "1b", 0, 0, 0.5]]}}, "notes_on_the_results": {"notes": ["In its magnetic order, a distortion strains the crystal by up to 0.2% and shifts atoms by up to 0.02 Å, which is averaged out in the structure that is given."]}, "run_times": {"relaxation_and_ground_state": ["The learned potential PET-OMat, first guess at the structure, which DFT may not use (8 atoms): 8 s on 4 vCPUs (AMD EPYC).", "Our DFT code, r²SCAN single point, 10 runs (spin-polarised): from 20 s (8 atoms, 72 k-points) to 2.8 min (8 atoms, 864 k-points, light settings) on 4 vCPUs (AMD EPYC), summing to 12 min.", "Our DFT code, r²SCAN single point (8 atoms, 810 k-points, spin-polarised): 2.5 min on 16 vCPUs (AMD EPYC).", "Our DFT code, r²SCAN relaxation, 2 runs (8 atoms, spin-polarised, 5 steps): 64 s (300 k-points) and 4.9 min (810 k-points) on 16 vCPUs (AMD EPYC).", "Our DFT code, r²SCAN single point, 2 runs (light settings): 9 s (8 atoms, 384 k-points) and 30 s (16 atoms, 192 k-points, spin-polarised) on 4 vCPUs (AMD EPYC).", "Our DFT code, r²SCAN single point, 9 runs (spin-polarised): from 19 s (16 atoms, 192 k-points, light settings) to 4.0 min (32 atoms, 240 k-points) on 16 vCPUs (AMD EPYC), summing to 12 min.", "Our DFT code, r²SCAN single point, with its SCF unconverged (8 atoms, 810 k-points, spin-polarised): 5.2 min on 4 vCPUs (AMD EPYC).", "Our DFT code, r²SCAN relaxation, with its SCF unconverged (8 atoms, 810 k-points, spin-polarised): 99 s on 16 vCPUs (AMD EPYC).", "Our DFT code, r²SCAN relaxation, 6 runs (spin-polarised): from 29 s (16 atoms, 160 k-points, 5 steps) to 3.5 min (32 atoms, 240 k-points, 5 steps) on 16 vCPUs (AMD EPYC), summing to 11 min.", "Our DFT code, r²SCAN single point with band energies (32 atoms, 240 k-points, bands at 139 k-points, spin-polarised): 3.3 min on 16 vCPUs (AMD EPYC).", "Our DFT code, r²SCAN single point with density of states (32 atoms, 48 k-points, 384-point k-mesh for the density of states, spin-polarised): 99 s on 16 vCPUs (AMD EPYC).", "Our DFT code, r²SCAN+SOC single point with density of states (32 atoms, 48 k-points, 384-point k-mesh for the density of states): 7.2 min on 16 vCPUs (AMD EPYC).", "Together these used 13 vCPU-hours."]}}